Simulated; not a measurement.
{"material": "amorphous W₅₂Ta₂₆Si₁₅P₇", "nominal_atomic_percent": {"P": 7.0, "Si": 15.0, "Ta": 26.0, "W": 52.0}, "how_its_cells_were_made": "The learned potential PET-MAD-S 1.6 cooled 6 melts of about 100 atoms (starting temperature 3300 to 3700 K) at 36 to 41 K/ps, with its pressure corrected to DFT's, to 45% of their starting temperature, and then to 300 K in a few ps. VASP, in r²SCAN at one k-point, without spin, then relaxed each glass's atoms and volume at 0 K. So fast a quench leaves more disorder than a real glass has, and the composition may really crystallise or unmix.", "cell": "Number 6 of 6. One cell's values scatter about the glass's.", "atoms_in_the_cell": {"P": 7, "Si": 15, "Ta": 27, "W": 53}, "structure": {"method": "A learned potential's quench, relaxed in r²SCAN by VASP.", "cubic_cell_side_angstrom": 11.784, "positions_angstrom": {"P": [[4.46, 4.2, 2.91], [7.61, 2.45, 9.47], [7.75, 1.09, 2.85], [2.79, 0.91, 8.19], [2.47, 6.98, 3.56], [7.45, 9.94, 4.9], [9.22, 10.43, 7.2]], "Si": [[6.25, 10.93, 9.84], [8.4, 6.96, 10.72], [0.23, 11.04, 4.87], [10.9, 5.72, 10.76], [3.15, 9.37, 3.75], [2.98, 9.99, 11.01], [6.07, 4.48, 6.54], [3.48, 8.18, 7.16], [10.14, 3.88, 0.69], [1.02, 0.82, 3.28], [0.09, 0.91, 0.67], [6.45, 2.39, 11.63], [1.36, 6.62, 11.5], [6.16, 7.22, 1.57], [9.83, 2.15, 7.04]], "Ta": [[6.85, 1.91, 7.09], [9.86, 4.73, 3.47], [8.12, 2.97, 4.81], [8.63, 10.53, 2.74], [1.89, 1.13, 5.8], [5.63, 9.84, 2.47], [5.03, 9.56, 5.63], [3.6, 7.67, 1.0], [8.27, 5.75, 5.82], [4.02, 5.75, 8.01], [4.57, 0.12, 0.17], [10.47, 8.13, 11.68], [0.92, 3.6, 11.33], [0.49, 10.2, 11.42], [2.46, 5.08, 1.75], [5.5, 1.98, 2.31], [11.4, 2.54, 4.95], [5.13, 1.36, 9.29], [9.09, 0.38, 5.16], [2.14, 0.77, 10.63], [9.87, 6.66, 8.5], [8.59, 0.21, 9.1], [7.7, 7.68, 3.76], [8.07, 4.5, 10.82], [10.42, 3.55, 9.5], [7.29, 11.67, 0.38], [2.28, 10.82, 1.64]], "W": [[8.34, 4.08, 7.84], [5.64, 8.49, 8.54], [2.85, 3.29, 9.23], [11.49, 8.94, 7.0], [0.74, 8.55, 4.43], [3.78, 5.23, 5.08], [1.02, 8.12, 1.83], [1.38, 10.33, 8.82], [7.06, 6.31, 8.43], [1.09, 5.33, 9.03], [3.07, 7.79, 9.74], [4.06, 2.96, 7.04], [10.34, 7.81, 2.81], [2.53, 3.0, 3.97], [7.99, 9.19, 9.88], [4.03, 10.54, 8.71], [1.74, 4.15, 6.46], [11.3, 0.74, 9.88], [5.67, 4.73, 0.84], [11.41, 5.82, 1.45], [5.14, 2.68, 4.82], [8.04, 8.34, 6.79], [0.35, 7.83, 9.41], [10.44, 9.87, 9.3], [3.95, 2.93, 11.6], [0.6, 2.35, 8.09], [6.34, 0.25, 4.55], [5.34, 9.28, 11.43], [10.86, 4.55, 6.71], [2.28, 10.13, 6.15], [4.45, 0.35, 6.47], [5.71, 6.95, 6.01], [0.29, 3.19, 2.31], [10.48, 6.99, 5.37], [2.46, 1.81, 1.5], [11.26, 11.77, 7.15], [9.96, 9.59, 4.95], [7.93, 3.27, 1.75], [6.77, 10.88, 7.32], [3.46, 5.38, 10.85], [11.34, 10.56, 2.36], [9.18, 1.85, 11.31], [7.95, 8.79, 0.83], [9.77, 10.96, 11.78], [0.74, 5.39, 4.22], [6.6, 5.03, 3.7], [3.73, 0.11, 3.7], [5.81, 6.73, 10.77], [4.79, 7.33, 3.59], [8.48, 6.07, 1.35], [10.06, 1.51, 2.45], [5.66, 4.05, 9.55], [1.24, 6.74, 6.85]]}}, "density": {"method": "The volume that VASP's r²SCAN gave after the learned potential's quench.", "known_error": "Against 31 measured amorphous metals it was 3% high on average, and its root-mean-square error in a change was 9%.", "g_per_cm3": 15.5}, "resistivity": {"method": "Calculated by the Kubo–Greenwood formula, in r²SCAN without spin, by our plane-wave PAW DFT code, at 500 eV on a shifted 3×3×3 mesh. The formula's delta function is broadened to a half-width of 0.1 eV at 1/e of its height. The conductivity is averaged over the axes. The structure is VASP's relaxed one, with no thermal motion, so the temperature enters only by the Fermi function. Spin–orbit coupling, localisation beyond the cell, and a real sample's impurities, voids and surfaces are left out.", "known_error": "It narrowly missed our bar on 93 measured amorphous metals with under 40% of Mn, Fe and Co. It was about 10% low on average, and the root-mean-square error of the logarithm was 26% (32% among films), against 53% for one constant. By a split made afterwards, the 71 that are based on transition metals give 21% against 28%, with 83% of clearly different pairs in the right order, where our bar is 85%. All ten that measure over 300 µΩ cm came out at 0.4 to 0.7 of that. Only one of the 93 held nitrogen, and none was a boride or phosphide of an early transition metal.", "cautions": ["Some of these results are doubtful; see the notes after them."], "at_300_k_microohm_cm": 182.0, "at_other_broadenings_microohm_cm": {"0.05 eV": 211.0, "0.2 eV": 170.0, "0.4 eV": 158.0}, "notes_on_the_results": {"cautions": ["In this cell, the program found no broadening at which the conductivity is level at 300 K.", "Among the checked alloys that were calculated at 100 to 200 µΩ cm, one constant did as well as this method (22%), so a small difference from another such alloy may not be real."]}}, "density_of_states": {"method": "Our sums over the same levels, in r²SCAN without spin, by our plane-wave PAW DFT code, each broadened by exp(−x²/s²) with s = 0.15 eV, and counting both spins.", "known_error": "It wasn't checked against measurements. A measured Sommerfeld coefficient is larger than the bare one, by the electrons' coupling to vibrations and spins.", "at_the_fermi_level_per_ev_and_atom": 0.54}, "run_times": ["r²SCAN ground state and Kubo–Greenwood sums in our DFT code (102 atoms): 278 s on 16 vCPUs (AMD EPYC)."]}